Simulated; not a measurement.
{"material": "amorphous Ta₀.₉Al₀.₁O₂.₀₆N₀.₂₃ on 4H-SiC", "family": "amorphous insulators on GaN and silicon carbide", "design": {"channel": "4H-SiC", "host": "Ta", "guest": "Al", "share": 0.1, "nitrogen": 0.1}, "what": "band alignment of amorphous Ta₀.₉Al₀.₁O₂.₀₆N₀.₂₃ on 4H-SiC(0001)", "method": "The line-up is the mean of 10 stacks in r²SCAN, and the insulator's edges are the median of 6 vibrating cells in dielectric-dependent PBE0. All were quenched with the learned potential PET-MAD. The channel's edges are HSE06's, with spin–orbit coupling. The code is our DFT code, but for the channel's lattice and spin–orbit shift and the permittivity, which are VASP's. The interfaces are abrupt, with no interlayer. A stack has a gap if r²SCAN gives it over 0.3 eV at its one k-point. The others are averaged in, and the barriers are unsound if they are the majority. The optical permittivity is from r²SCAN in VASP.", "check_against_measurements": {"summary": "Barriers for holes were compared with 18 photoemission values from three groups, mostly of simple oxides on GaN. A change of insulator within one group's values was 0.63 eV off, against 1.03 eV for predicting no change, but among the metal oxides alone it was hardly better than predicting no change. Barriers for electrons failed the same check (1.6 eV off, no better than no change), and oxynitrides, the interface's own dipole and the other properties are unchecked.", "properties": {"barrier for holes": {"bar": "missed, with an error in a change of 0.63 eV, where 0.5 was allowed and predicting no change gives 1.03", "least_change_taken_as_resolved": "0.65 eV"}}, "failed": {"barrier for electrons": "an error in a change of 1.63 eV, against a bar of 0.50 and 1.60 for predicting no change"}}, "known_limit": "Against 12 measured cases on GaN and SiC, ten of this method's conduction edges were within about 0.8 eV, as often high as low. MgO's was about 3 eV too low, and that of an oxide of Al and Ti 1.5 eV too high. So a change in the barrier for electrons between insulators was no better than predicting none.", "caveats": ["By our own rule, a cell is partly crystallised if its cations' strongest Bragg peak is over half a perfect crystal's. Glassy ones have 0.15 to 0.4 of it, and some lie between.", "The hybrid's gaps of these glasses can miss those of real films by about 2 eV either way. Silica's is 9.9 eV against a measured 8.9 (Afanas'ev and Stesmans, 2000), and MgO's barriers on GaN are 2.3 eV for holes and 0.1 for electrons, against a measured 1.2 and 2.8 (Supardan and colleagues, 2019)."], "percent_of_stacks_with_a_gap": 100.0, "channel_gap_ev": 3.137, "values": {"electron_barrier_ev": 0.055, "hole_barrier_ev": 1.77, "insulator_gap_ev": 4.962, "density_g_cm3": 6.798, "optical_permittivity": 4.043}, "standard_errors_of_sampling": {"electron_barrier_ev": 0.1, "hole_barrier_ev": 0.154, "insulator_gap_ev": 0.114, "density_g_cm3": 0.094, "optical_permittivity": 0.081}, "partly_crystallised_but_counted_with_the_rest": {"stacks": "0 of 10", "cells_of_the_glass": "0 of 6"}, "definitions": "The barrier for holes is the channel's valence edge less the insulator's, and that for electrons is the insulator's conduction edge less the channel's. By our own rule, the glass's valence edge passes over one filled level for every 20 anions, which in oxides usually puts it 0.2 to 0.7 eV under the highest, and with nitrogen can put it further. Its conduction edge passes over up to as many empty levels that are spread over fewer than ten atoms.", "run_times": ["r²SCAN and HSE06 on the channel's crystal in our DFT code (8 atoms): 8 s on 16 vCPUs (Intel Xeon).", "melt, quench and vibrations of the glass with PET-MAD, 6 runs (102 atoms): 1,990 to 2,367 s each on 4 vCPUs (AMD EPYC).", "r²SCAN relaxation of the glass in our DFT code, 6 runs (102 atoms): 331 to 698 s each on 16 vCPUs (Intel Xeon).", "levels of the glass in our DFT code, once with HSE06 and twice with dielectric-dependent PBE0, 6 runs (102 atoms): 320 to 874 s each on 16 vCPUs (Intel Xeon).", "melt and quench of the insulator on the channel with PET-MAD, 10 runs (278 atoms): 558 to 1,229 s each on 16 vCPUs (AMD EPYC, Intel Xeon).", "r²SCAN relaxation of the stack in our DFT code, 10 runs (374 atoms): 232 to 810 s each on 16 vCPUs (Intel Xeon)."]}